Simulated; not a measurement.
{"formula": "Mg8Ag", "space_group": "I4/mmm", "property": "relaxed structure and formation energy", "method": {"name": "r²SCAN", "program": "dft", "known_error": "On alloys and other crystals with few anions or none in our tests, it missed measured formation enthalpies by 0.05 eV per atom and volumes by 1.5% on average. Its competing phases and elements may have used any of our builds. Put on one zero, their energies agreed within 0.13 meV per atom in nine of ten, but about one magnetic run in fifty ended in another state."}, "notes": ["A learned potential took the relaxation's first steps, and DFT finished it. No distortion of lower symmetry was looked for, except any that an order of spins or orbitals brings, so the crystal may be unstable against one.", "The hull is built from a list of measured and predicted phases of these elements, in the same method. Most of those were relaxed by a learned potential and then loosely by DFT, which in a few left the potential's cell as it was.", "In our tests the cohesive energies of 22 transition metals missed by 0.4 eV per atom on average, and a compound carries its elements' errors in proportion.", "The states at the Fermi level are averaged over about 0.1 eV.", "A label such as Mg1 counts that element's sites, in the structure's order.", "The formation energy is relative to hcp Mg and fcc Ag.", "Our list of phases has no other structure of this formula, so none was compared."], "caution": "Some of these results are doubtful; see the notes after them.", "values": {"formation_energy_eV_per_atom": -0.016, "energy_above_hull_meV_per_atom": 45, "cohesive_energy_eV_per_atom": 1.86, "band_gap_eV": 0.0, "states_at_fermi_level_per_eV_per_atom": 0.38, "unenhanced_sommerfeld_coefficient_mJ_per_K2_per_mol_of_atoms": 0.9, "density_g_per_cm3": 2.61, "volume_Å3_per_atom": 21.36, "magnetic_order": "none", "dimensions_of_bonding": 3, "is_polar": false, "nearest_neighbours_Å": {"Mg–Ag": 2.99, "Mg–Mg": 3.05}, "neighbours": {"Mg1": "2 Ag at 2.99 Å and 10 Mg at 3.05 to 3.33 Å [cuboctahedron]", "Mg2": "11 Mg at 3.05 to 3.33 Å and 1 Ag at 3.24 Å [cuboctahedron]", "Ag": "12 Mg (8 at 2.99 and 4 at 3.24 Å) [cuboctahedron]"}, "lowest_mixture_of_other_formulas": [{"formula": "Mg26Ag7", "space_group": "Fm-3", "share_of_atoms": 0.524, "formation_energy_eV_per_atom": -0.117, "structure_is_from": "the Materials Project"}, {"formula": "Mg", "share_of_atoms": 0.476}], "energy_above_that_mixture_meV_per_atom": 45}, "structure": {"cell": {"a": 9.779, "c": 4.021}, "sites": [["Mg", "8h", 0.3403, 0.3403, 0], ["Mg", "8i", 0.3312, 0, 0], ["Ag", "2a", 0, 0, 0]], "relaxed_in": "r²SCAN", "before_relaxation": {"source": "a calculated one from the Alexandria database", "space_group": "I4/mmm", "cell": {"a": 9.249, "c": 4.603}, "sites": [["Mg", "8h", 0.337, 0.337, 0], ["Mg", "8i", 0.3271, 0, 0], ["Ag", "2a", 0, 0, 0]]}}, "notes_on_the_results": {"notes": ["The crystal's relaxation moved far from the starting structure.", "No moments survive from a start with parallel spins."]}, "run_times": {"relaxation_and_ground_state": ["The learned potential PET-MAD, first guess at the structure, which DFT may not use (9 atoms): 12 s on 4 vCPUs (Intel Xeon).", "r²SCAN single point, 4 runs (9 atoms): from 5 s (160 k-points, light settings) to 17 s (648 k-points) on 4 vCPUs (AMD EPYC), summing to 43 s.", "r²SCAN relaxation, 2 runs (9 atoms, 192 k-points): 11 s (2 steps) and 29 s (12 steps) on 4 vCPUs (AMD EPYC).", "r²SCAN relaxation (9 atoms, 648 k-points, 8 steps): 15 s on 16 vCPUs (AMD EPYC).", "r²SCAN single point with band energies (9 atoms, 320 k-points, bands at 129 k-points): 9 s on 16 vCPUs (AMD EPYC).", "Together these used 13 vCPU-minutes."]}}